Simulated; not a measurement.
{"film": "amorphous In–Zn oxide (In:Zn = 1:3)", "defect": "one H in an oxygen vacancy", "method": "Plane-wave PAW DFT in VASP 6.6.1, with the potentials In_d, Ga_d_GW, Zn, O and H, at 450 eV, in a periodic amorphous cell of about 72 metal atoms, made self-consistent at the one k-point (¼, ¼, ¼). Each run begins with a rough one in PBEsol, which in a charged cell gives a BRMIX warning, as it starts from neutral atoms. Every run is a single point at a structure that r²SCAN relaxed in our DFT code, in a cell that a learned potential had quenched. A defect's structure is a minimum from a search about one site. It needn't be the lowest there, nor its charge the stable one. The cell has one defect for about 100 O, and a uniform background cancels any charge. Its O are matched to the perfect film's by the least movement, which also names any vacant site, and a distance from the defect is from the nearest of that site and its H. r²SCAN and LAK are meta-GGAs, and HSE06 is a screened hybrid. A shift is a core electron's binding energy, as XPS sees it, less its element's mean in the perfect cell. An initial-state shift has no hole, and is that of the depth of r²SCAN's 1s level, for the metals too. A shift with the hole comes from the cost in total energy of taking an electron from one atom's O 1s, In 3d, Ga 2p or Zn 2p shell and out of the cell, while the valence electrons relax, without spin, and the atoms and the other core electrons are held. That cost less the 1s level's depth is set against its mean over eight O, or two atoms of that metal, drawn at random from the perfect cell, and the difference is added to the initial-state shift. A defect's cell is aligned with the perfect one on the levels of the half of the atoms that lie furthest from the defect. The atoms described are any hydroxyl's O, the nearest metal to any H on metal and, where electrons are trapped, the nearby metal or pair of metals whose spheres gain most s electrons in r²SCAN. Beside an H, those must also match the metals that hold the electrons in our DFT code. If that leaves no O or no metal, the most changed one is added, which is that within 4 Å whose 1s level the defect moves most, up or down. In, Ga and Zn count as bonded to O within 2.65, 2.35 and 2.5 Å, and to H within 2.45, 2.2 and 2.25, and H to O within 1.3.", "film's_making": "The film is modelled by 7 cubic, periodic and stoichiometric cells of 153 atoms, with no surface and no hydrogen of their own. A learned potential cooled each from a melt, at 30 K/ps from 1,900 to 700 K, at no pressure. Most compositions were cooled more slowly, but those like this one then tend to crystallise. 3 more of this film's cells were dropped for beginning to crystallise. r²SCAN relaxed the cells to zero pressure, though a cube keeps a shear stress of about 1 GPa, and aged them: it put a vacancy (neutral, and +2) or a proton at each O, or a hydride beside each metal atom, relaxed, undid that and relaxed again, and kept any form that was over 0.04 eV lower with no O–O or metal–metal bond. A wider search can still find lower ones. A sputtered or ALD film isn't made so, and its structure may differ.", "known_errors": "An initial-state shift can have the wrong sign beside a defect: in our first 450 or so defects, r²SCAN's hole added 0.4 to 1.0 eV at a hydroxyl, and took 0.3 to 1.0 eV from a metal with trapped electrons, 0.2 ± 0.1 from a hydride's metal and 0.1 ± 0.2 from an O beside a vacancy. Beside a charged defect that was alone, with no free carriers, the shifts would be roughly 0.2 eV higher for each positive charge and lower for each negative one, which can be 100% of them, and that isn't added. The few drawn atoms leave the zero of the shifts with a hole unsure by about 0.04 eV, or 8% of a shift of 0.5 eV. In five defects' cells, a cutoff of 600 eV or four k-points moved r²SCAN's shifts by at most 0.01 eV, or 2% of their mean size. Between gases, such shifts were within about 5% of those of PySCF with all electrons, though each metal had only two or three gases. No larger cell was tried, and no second code has repeated a film.", "lab_check": "Against hydroxyls' measured O 1s shifts in eight crystalline hydroxides and oxyhydroxides, r²SCAN's were 14% (0.16 eV) off on average, mostly too small, which passes our bar of 25%. LAK's and HSE06's were 12% off. In amorphous InGaZnO₄, ZnGa₂O₄ and ZnAl₂O₄, seven separations of O 1s from a metal's line, less the same in that metal's own oxide, were 92% (0.23 eV) off in r²SCAN, which misses that bar, though the sources themselves scatter by 0.1 to 0.3 eV. The shifts of metal–metal bonds in GaSe and InSe had the right sign and were 33% too small, but are too few for a test. No shift at a vacancy or a hydride was checked.", "series": "XPS shifts: single H atoms in oxygen vacancies in amorphous In–Zn oxide (In:Zn = 1:3)", "cell": {"name": "cell 1, site 129", "atoms_with_no_defect": "In18 Zn54 O81", "side_Å": 12.35, "film's_density_g/cm³": 6.03}, "charge": "−1", "hydrogen_is": "H on metal", "metals_about_the_vacant_site_in_the_perfect_film": "In3Zn", "atoms_within_4_Å_of_the_defect_or_described_below,_by_their_numbers_in_this_cell,_xyz_in_Å": "the vacant site: -3.35 0.13 0.34; H 152: 0.00 0.00 0.00; In 13: -3.81 -0.05 1.97; In 6: 1.63 0.50 -0.28; Zn 24: -1.41 0.57 0.83; O 111: -1.84 0.45 -1.18; Zn 71: -2.96 -0.99 -1.56; O 120: 1.78 -1.62 0.78; O 78: -0.50 -0.10 2.54; Zn 19: -5.57 1.36 -0.45; O 135: -4.40 -2.18 1.38; O 119: 1.43 -0.35 -2.37; O 104: -5.71 1.18 1.49; O 136: -1.15 2.60 0.35; O 74: 1.61 1.88 1.53; O 143: -1.64 -2.28 -0.87; In 17: -0.59 0.08 -2.93; Zn 48: -2.77 -2.80 0.58; O 113: -4.17 2.62 -1.17; In 1: 0.38 -3.02 0.07; Zn 64: 1.36 -0.95 2.58; O 151: -6.02 -0.40 -1.30; Zn 18: 0.75 3.22 0.23; O 140: 1.81 2.48 -1.26; In 8: -2.11 2.56 -1.58; Zn 39: 0.35 1.61 3.01; O 98: -1.06 -2.80 1.69; O 144: -3.64 1.50 3.64; Zn 44: -4.84 2.64 2.50; In 11: -6.15 -2.20 0.14; O 126: -3.54 -1.23 3.80; O 134: 3.70 0.65 -0.29; O 95: -4.06 -1.72 -2.90; O 137: 0.74 -3.35 -2.04", "about_this_form": ["A wider search in r²SCAN has since found a lower form at this site and charge.", "In r²SCAN this form's highest filled level lies over the conduction edge or within 0.3 eV of it, so in a larger cell the band may take its electrons.", "Its H is bonded as at charge +1, and metals nearby trap the two further electrons. Except in Ga-rich films with no In, such forms nearly always lie over their site's form at +1 in HSE06, even with the Fermi level at the conduction edge."], "atoms": [{"line": "O 1s of atom 95", "is": "the most changed O within 4 Å", "neighbours_(and_how_many_O_each_metal_has)": "Zn at 1.88 Å (3 O), Zn at 1.95 Å (4 O), Zn at 1.99 Å (4 O), Zn at 2.00 Å (4 O)", "from_the_defect_Å": 3.8, "in_the_perfect_film": "Zn at 1.94 Å (4 O), Zn at 1.97 Å (4 O), Zn at 1.97 Å (4 O), Zn at 1.98 Å (4 O)", "moved_from_there_Å": 0.08, "initial-state_shift_in_r²SCAN_eV": 0.61, "of_which_the_change_from_the_perfect_film_eV": 0.43, "shift_with_the_hole_eV": {"r²SCAN": 0.75, "LAK": 0.74, "HSE06": 0.77}}, {"line": "In 3d of atom 6", "is": "the nearest metal to an H on metal", "neighbours": "O at 2.07, 2.22, 2.27, 2.27 and 2.37 Å; H at 1.73 Å; nearest metal Zn at 2.90 Å", "from_the_defect_Å": 1.73, "in_the_perfect_film": "O at 2.10, 2.11, 2.21, 2.26, 2.29 and 2.29 Å; nearest metal Zn at 2.87 Å", "moved_from_there_Å": 0.13, "initial-state_shift_in_r²SCAN_eV": -0.08, "of_which_the_change_from_the_perfect_film_eV": 0.04, "shift_with_the_hole_eV": {"r²SCAN": -0.19, "LAK": -0.24, "HSE06": -0.24}}, {"line": "In 3d of atom 13", "is": "a metal with a share of the trapped electrons", "neighbours": "O at 2.20, 2.28, 2.29 and 2.31 Å; nearest metal Zn at 2.73 Å", "from_the_defect_Å": 1.7, "in_the_perfect_film": "O at 2.12, 2.16, 2.22, 2.23, 2.32 and 2.40 Å; nearest metal Zn at 3.01 Å", "moved_from_there_Å": 0.83, "s_electrons_gained_in_r²SCAN": 0.21, "initial-state_shift_in_r²SCAN_eV": 0.25, "of_which_the_change_from_the_perfect_film_eV": -0.03, "shift_with_the_hole_eV": {"r²SCAN": -0.3, "LAK": -0.34, "HSE06": -0.38}}], "other_atoms_within_4_Å": {"columns": "the atom (and its neighbours), its distance from the defect in Å, its initial-state shift in r²SCAN, and the change in that from the perfect film, in eV", "rows": ["Zn 24 (3 O and 1 H, was 4 O) 1.73 0.75 0.59", "O 111 (In2Zn2, was In3Zn) 2.17 0.11 0.24", "Zn 71 (3 O, was 4 O) 2.25 1.10 0.64", "O 120 (In2Zn2) 2.53 0.03 -0.42", "O 78 (InZn3) 2.59 -0.12 -0.26", "Zn 19 (4 O, was 5 O) 2.66 0.22 0.28", "O 135 (In2Zn2) 2.75 0.28 0.28", "O 119 (In2Zn2, was In3Zn2) 2.79 0.04 0.10", "O 104 (In2Zn2) 2.82 0.33 0.18", "O 136 (InZn3) 2.87 0.10 -0.05", "O 74 (InZn3) 2.91 -0.51 -0.15", "O 143 (InZn3) 2.94 -0.11 -0.13", "In 17 (5 O) 2.99 0.28 0.10", "Zn 48 (4 O) 3.00 0.25 0.18", "O 113 (InZn3) 3.02 0.23 0.20", "In 1 (6 O, was 5 O) 3.05 0.26 -0.06", "Zn 64 (4 O) 3.07 -0.06 -0.20", "O 151 (In2Zn2) 3.18 0.49 0.27", "Zn 18 (4 O) 3.31 -0.12 -0.09", "O 140 (InZn3) 3.32 -0.34 0.01", "In 8 (6 O) 3.34 -0.25 -0.31", "Zn 39 (4 O) 3.43 -0.40 -0.16", "O 98 (In3Zn) 3.44 -0.19 -0.10", "O 144 (InZn3) 3.58 -0.12 -0.11", "Zn 44 (4 O) 3.62 -0.09 0.22", "In 11 (6 O) 3.64 -0.09 0.06", "O 126 (In3Zn2, was In2Zn2) 3.72 -0.20 -0.08", "O 134 (In3Zn) 3.77 0.12 0.15", "O 137 (InZn3) 3.99 0.50 0.03"]}, "initial-state_shifts_in_r²SCAN_of_the_cell's_80_O": {"mean_change_from_the_perfect_film_of_the_18_within_4_Å_eV": 0.03, "greatest_eV": {"here": 0.61, "at_the_same_sites_in_the_perfect_film": 0.66}, "number_over_+0.8_eV": {"here": 0, "at_the_same_sites_in_the_perfect_film": 0}}, "rough_addition_to_the_shifts_beside_the_defect_if_it_were_alone,_with_no_background_or_free_carriers,_as_a_point_charge_in_the_film's_calculated_static_permittivity_eV": -0.21, "mean_seconds_for_one_hole_on_16_vCPUs,_with_the_last_two_starting_from_r²SCAN's_orbitals": {"the start in PBEsol": 173, "r²SCAN": 265, "LAK": 335, "HSE06": 1842}, "run_times": ["r²SCAN ground state, with core levels and field gradients, in VASP, 2 runs (153 atoms): 464 to 609 s each on 16 vCPUs (AMD EPYC).", "single points with a core hole in r²SCAN, then LAK, then HSE06, in VASP, 3 runs (153 atoms): 2,359 to 2,878 s each on 16 vCPUs (AMD EPYC, Intel Xeon).", "LAK ground state, with core levels and field gradients, in VASP (153 atoms): 591 s on 16 vCPUs (AMD EPYC).", "HSE06 ground state, with core levels and field gradients, in VASP (153 atoms): 2,974 s on 16 vCPUs (AMD EPYC)."]}